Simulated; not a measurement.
{"property": "adsorption energy", "adsorbate": "Hacac", "adsorbate_name": "acetylacetone (enol)", "adsorbate_formula": "C5H8O2", "surface": "bare Pt(111)", "series": ["Adsorption of Hacac on the close-packed faces of bare metals, changing the metal"], "definition": "The energy of the slab with one adsorbate, less those of the relaxed clean slab and the free adsorbate, so that a negative one means binding. It has no zero-point, thermal or spin–orbit term.", "method": "Plane-wave PAW DFT, with a dipole correction and Gaussian smearing of 0.2 eV, extrapolated to none. r²SCAN+rVV10 relaxed the slabs at a cutoff of 570 eV with a Γ-centred 3×3 mesh. rev-vdW-DF2 and vdW-DF2 each relaxed the lowest structure and its references again, with no search of its own (so a looser form may be lower in it) and with the slab scaled to its own lattice, at 510 eV (570 for vdW-DF2). The free adsorbate is in a box, at Γ with 0.01 eV of smearing, relaxed from a conformer that the learned potential OrbMol chose. The DFT code's cutoffs are the middle of a smooth edge, and its single points have its search for lower electronic states. The slab's runs have no spin.", "slab": "The slab was cut from the bulk crystal, with 4 atomic layers. The lowest 2 are held at the bulk's places. Its cell has 64 Pt, and one adsorbate on one side, which is 0.94 per nm².", "search": "The learned potential PET-MAD with D3 and another learned potential proposed poses from 240 starts and 48 further moves. DFT took a few steps in 10 trials, and went on to relax 4. The search was for the whole molecule, and didn't look for its reactions, whose products may lie much lower. Starts were put in contact, so a barrier may lie between the gas and a structure here.", "known_errors": "Against 16 measured energies of NH₃ and small organic molecules on Cu, Ag, Au and Pt, r²SCAN+rVV10 failed our check. It missed them by 0.22 eV on average (31% of their mean), always binding too strongly, and changes between like cases by 0.22 eV (42%). The other methods' errors in the energies were 11% in rev-vdW-DF2, 34% in vdW-DF2 and 55% in RPBE (4 cases). Against the RPA on its own structures, on Cu, Ru, Mo and TiN, r²SCAN+rVV10 bound molecules more strongly by 0.42 eV on average (44%, in 38 cases), and atoms and radicals by 0.45 eV (12%, in 17). rev-vdW-DF2 did so by 21% and 13%. In 70 random cases, two searches that were at least as thorough as this one differed by over 0.05 eV in five (by up to 1.2 eV, or about 50%), and in a sixth only one of them found a minimum with the molecule whole. So a lower structure is missed in a few per cent or more. In 25 cases, 1.3 to 2 times the area moved the energy by 0.02 eV on average (1%), and 0.19 at most. On ten metallic faces two more held layers moved CO's and O's energies by 0.06 eV on average (2%), and by 0.13 at most.", "notes": ["The energies here count from the unsheared slab, with the crystal's own stacking."], "adsorption_energy_eV": {"r²SCAN+rVV10": -1.53, "rev-vdW-DF2": -1.15, "vdW-DF2": -0.3}, "agreement": "The 3 functionals agree on the sign. They span 1.23 eV, or 80% of r²SCAN+rVV10's value.", "log10_of_the_desorption_rate_per_s": {"about": "Only an estimate, which takes the binding energy for the barrier. Its prefactor of 1e16 per second is assumed, and could be off by two or three powers of ten. Each 0.1 eV of error in the energy is about another, and r²SCAN+rVV10 mostly binds too strongly, so the true rate is probably higher, and may lie outside the range. A reaction may come first.", "150 °C": {"r²SCAN+rVV10": -2, "range_over_the_functionals": [-2, 12]}, "300 °C": {"r²SCAN+rVV10": 3, "range_over_the_functionals": [3, 13]}}, "in_r²SCAN+rVV10": {"geometry": {"about": "A bond here is a distance within 0.4 Å of the sum of two covalent radii, or 0.3 Å with H.", "binding": "2 of its C are each bonded to 1 Pt of the surface; 1 of its O is bonded to 1 Pt of the surface.", "bonds_to_the_surface": {"adsorbate C (which had bonds to 2 C and 1 O) to surface Pt": {"ang": [2.13], "bond_index_ICOBI": [0.54]}, "adsorbate C (which had bonds to 2 C and 1 H) to surface Pt": {"ang": [2.16], "bond_index_ICOBI": [0.41]}, "adsorbate O (which had bonds to 1 C) to surface Pt": {"ang": [2.09], "bond_index_ICOBI": [0.35]}}, "height_of_its_lowest_O_over_the_outermost_Pt_ang": 2.02, "its_most_changed_bonds_free_and_adsorbed_ang": {"C–O": [[1.254, 1.372], [1.312, 1.306]], "C–C": [[1.426, 1.499], [1.376, 1.43], [1.501, 1.513], [1.486, 1.485]], "O–H": [[1.036, 1.019]]}, "largest_move_in_the_slab_but_for_H_ang": {"Pt": 0.18}, "shortest_distance_to_its_periodic_images_ang": 4.65}, "parts_of_the_energy_eV": {"straining_the_slab": 0.25, "straining_the_adsorbate": 1.75, "between_its_periodic_images_without_the_slab": -0.01, "joining_the_two_in_those_shapes": -3.52}, "rVV10's_term_within_the_whole_eV": -0.73, "bader_charges_e": {"net_on_the_adsorbate's_atoms": -0.04, "at_its_closest_bonds_before_and_after": {"adsorbate C (which had bonds to 2 C and 1 O)": [0.91, 0.58], "adsorbate C (which had bonds to 2 C and 1 H)": [-0.05, -0.07], "adsorbate O (which had bonds to 1 C)": [-1.2, -1.05], "surface Pt": [-0.05, 0.03]}}, "dipole_of_the_free_adsorbate_debye": 3.12, "work_function_clean_and_covered_eV": [5.82, 4.71], "d_band_centre_of_the_clean_site_from_the_fermi_level_eV": {"Pt": -2.36}, "other_relaxed_structures": [{"binding": "2 of its C are each bonded to 1 Pt of the surface.", "closest_bonds": ["adsorbate C (which had bonds to 2 C and 1 H) to surface Pt, 2.12 Å", "adsorbate C (which had bonds to 2 C and 1 O) to surface Pt, 2.17 Å"], "energy_from_the_same_zero_eV": -1.47}, {"binding": "2 of its C are each bonded to 1 Pt of the surface; 1 of its O is bonded to 1 Pt of the surface.", "closest_bonds": ["adsorbate C (which had bonds to 2 C and 1 O) to surface Pt, 2.12 Å", "adsorbate C (which had bonds to 2 C and 1 H) to surface Pt, 2.13 Å"], "energy_from_the_same_zero_eV": -1.46}], "structure": {"about": "In Å, from the slab's nearest atom, with z along the outward normal.", "cell_ang": [[11.102, 0.0, 0.0], [-5.551, 9.615, 0.0], [0.0, 0.0, 28.0]], "adsorbate": ["C -1.69 2.25 3.02", "C -0.61 1.88 2.02", "O -0.36 0.54 1.99", "C 0.65 2.69 2.09", "C 1.86 2.12 2.60", "C 2.98 2.95 3.10", "O 1.96 0.85 2.86", "H -1.34 1.99 4.03", "H -2.60 1.68 2.81", "H -1.92 3.31 2.99", "H 0.52 3.75 2.31", "H 3.94 2.52 2.80", "H 2.92 3.98 2.74", "H 2.95 2.94 4.20", "H 1.08 0.44 2.56"], "nearest_atoms_of_the_slab": ["Pt 0.00 0.00 0.00", "Pt -1.32 2.45 0.09", "Pt 1.49 2.56 0.11", "Pt 0.03 4.94 -0.08", "Pt 4.25 2.49 -0.06", "Pt 2.85 4.92 -0.05", "Pt 2.84 0.06 -0.07", "Pt -2.78 0.06 -0.08", "Pt -4.10 2.48 -0.04", "Pt -2.72 4.88 -0.04", "Pt -1.36 -2.36 -0.05", "Pt 1.45 -2.36 -0.04"]}}, "as_the_other_functionals_relaxed_it": {"rev-vdW-DF2": {"lattice_longer_by_percent": 0.7, "bond_from_its_C_to_Pt_ang": 2.15}, "vdW-DF2": {"lattice_longer_by_percent": 4.9, "bond_from_its_C_to_Pt_ang": 2.26}}, "orbital_levels_from_the_vacuum_eV": {"about": "An empty level within 1.2 eV of the vacuum is left out.", "r²SCAN+rVV10": {"free_adsorbate": {"highest_filled": -6.14, "lowest_empty": -2.11}}}, "runs_below": "They are those on the slab with its adsorbate, and any that ran out of memory. The references' had like inputs, and are left out with their warnings. The first steps were stopped after six on purpose, which the DFT code can call a failure.", "run_times": ["relaxations with a learned potential, and not DFT (79 atoms): 26 s on one shared H100.", "search for poses with the learned potential PET-MAD-S 1.6.0 and D3 (79 atoms): 1,143 s on 16 vCPUs (AMD EPYC).", "r²SCAN+rVV10 first steps from several poses in the DFT code, 3 runs (79 atoms): 1,221 to 2,155 s each on 8 vCPUs (AMD EPYC).", "r²SCAN+rVV10 relaxation, 3 runs (79 atoms): 323 to 3,965 s each on 8 vCPUs (AMD EPYC, Intel Xeon).", "r²SCAN+rVV10 single point, 3 runs (79 atoms): 616 to 1,291 s each on 8 vCPUs (AMD EPYC).", "rev-vdW-DF2 relaxation (79 atoms): 677 s on 8 vCPUs (AMD EPYC).", "rev-vdW-DF2 single point (79 atoms): 154 s on 8 vCPUs (AMD EPYC).", "vdW-DF2 relaxation (79 atoms): 774 s on 8 vCPUs (AMD EPYC).", "vdW-DF2 single point (79 atoms): 100 s on 16 vCPUs (AMD EPYC)."]}